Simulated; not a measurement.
{"formula": "Rb2Ce2NpS6", "space_group": "C2/m", "property": "refractive index and optical absorption", "method": {"name": "r²SCAN+rVV10 by independent particles, moved to HSE06's gap, without excitons, local fields, phonons or spin–orbit coupling", "program": "dft", "known_error": "We have no test on magnets, and in our tests on 54 other crystals with direct gaps over 1.2 eV, it missed the refractive index measured below the gap by 3% on average."}, "notes": ["Spin–orbit coupling, which is left out, splits a partly filled f shell, and may change the gap and this spectrum markedly.", "The onsets share the error of HSE06's gap. We have no test on such magnets, and in our tests on four magnetic dioxides of actinides HSE06 missed the measured gap by 0.3 eV on average.", "Coordinates of k are in the reciprocal axes of the conventional cell.", "The remaining notes are on the crystal's structure and ground state.", "r²SCAN leaves the 4f electron of trivalent Ce at the Fermi level, which can make an insulator a metal. A partly filled 4f shell has several states in r²SCAN, and a calculation can end in one that is up to 0.1 eV per atom above the lowest.", "A partly filled 5f shell has several states in r²SCAN, and a calculation can end in one that is up to 0.1 eV per atom above the lowest, with another gap and another ranking of the magnetic orders.", "The ground state's moments on neptunium are the spins alone, without the orbital moments that spin–orbit coupling brings. The real moments on neptunium, and their order, may be quite different, or they may vanish.", "r²SCAN puts the filled 5f levels of neptunium too high and the empty ones too low, so the real gap may be much wider than r²SCAN's.", "r²SCAN+rVV10 can choose the wrong magnetic order, or give one to a crystal that really has none."], "caution": "Some of these results are doubtful; see the notes after them.", "values": {"refractive_index_at_long_wavelengths": 2.08, "electronic_permittivity": 4.34, "refractive_index_at_589_nm": 2.33, "refractive_index_at_589_nm_by_polarisation": {"perpendicular to the ab plane": 1.96, "along a": 2.49, "along b": 2.49}, "birefringence_at_long_wavelengths": 0.259, "birefringence_at_589_nm": 0.536, "abbe_number": null, "onset_of_direct_absorption_at_1_per_μm_eV": 2.38, "onset_above_band_gap_eV": 0.03, "onset_of_direct_absorption_at_10_per_μm_eV": 2.38, "direct_absorption_at_589_nm_per_μm": 0, "efficiency_of_an_ideal_solar_cell_0.5_μm_thick_by_direct_absorption_percent": 10.1}, "structure": {"cell": {"a": 7.214, "b": 12.405, "c": 8.067, "beta": 107.55}, "sites": [["Rb", "4g", 0, 0.1704, 0], ["Ce", "4h", 0, 0.3343, 0.5], ["Np", "2c", 0, 0, 0.5], ["S", "4i", 0.2517, 0, 0.309], ["S", "8j", 0.2234, 0.1612, 0.6903]], "relaxed_in": "r²SCAN+rVV10", "starting_structure": "a calculated one from the Alexandria database"}, "ground_state": {"method": "r²SCAN+rVV10", "program": "dft", "energy_above_hull_meV_per_atom": 28, "magnetic_order": "ferromagnetic", "kind_of_order_is_decided_in_this_method": false}, "notes_on_the_results": {"notes": ["Every transition is moved up by 2.21 eV, which makes the least direct gap 2.38 eV, as in HSE06. The band gap in HSE06 is 2.35 eV, and without phonons nothing is absorbed between the two.", "The transition across r²SCAN+rVV10's least direct gap, at a point near k = (0, 0.33, 0), is forbidden or nearly so: its Kane energy 2|p|²/m is under 0.01 eV. No transition at that point up to 3.0 eV higher has a mean Kane energy of 1 eV. But absorption is strong just above that gap, so the transition across the least direct gap doesn't describe the edge.", "Some polarisation reaches 1 per μm at 2.38 eV, and at 2.50 eV all of them do, a spread of 0.12 eV. The first polarisation lies along a and the last perpendicular to the ab plane, 89° apart.", "Up to 9 eV, the mean ε₂, smoothed by 0.1 eV, has peaks of 0.30 at 3.8 eV and 5.5 at 6.3 eV.", "The mean index doesn't rise from 656 nm to 486, where it is 2.23 and 0.78, so it has no Abbe number.", "Sunlight (AM1.5G) offers 8.1 mA/cm² above the band gap of 2.35 eV, of which a film 500 nm thick on a mirror, with no reflection at its front, absorbs 5.4. With only the radiative loss of a perfect absorber with that gap, a film's efficiency would be 10.1%. That is as uncertain as the absorption near the edge.", "The shift exceeds the gap that it corrects, so the strength of the absorption near the edge is uncertain. Where that absorption is strong, the index is uncertain too, even at long wavelengths. In a magnet one shift for all transitions is crude, and those within an ion's own shell, which colour many such crystals, are missing. With Np, spin–orbit coupling could lower the edge by anything from almost nothing to about 1.2 eV, and no value from this spectrum is corrected for that. If p, d or f levels of Np form a band edge, spin–orbit coupling mixes them, which can brighten a weak or forbidden transition, though not one that parity forbids, and can shrink the spread between polarisations. r²SCAN+rVV10 misplaces the f levels of Ce and Np, so the transitions from or to them are unreliable.", "The remaining notes are on the crystal's structure and ground state.", "The magnetic order is undecided, since the lowest states are too close to rank with confidence.", "The magnetic order is in doubt, since the runs that ranked the orders may have filled the orbitals differently."]}, "run_times": {"this_property": ["HSE06 single point with band energies, 2 runs (11 atoms, 3×3×3 k-mesh, bands at 7 k-points, spin-polarised): 9.0 min each on 16 vCPUs (Intel Xeon).", "PBEsol+U single point, 2 runs (11 atoms, 8 k-points, spin-polarised): 16 to 91 s each on 4 vCPUs (Intel Xeon).", "PBEsol+U search for the lowest filling of the orbitals (11 atoms, 8 k-points, spin-polarised, light settings): 2.1 min on 4 vCPUs (Intel Xeon).", "r²SCAN+rVV10 single point with independent-particle optics, 2 runs (11 atoms, 108 k-points, spin-polarised): 2.3 min (1 k-point for the optics, 51 empty bands) and 13 min (97 empty bands, k·p interpolation between the k-points) on 16 vCPUs (Intel Xeon).", "Together these used 9.1 vCPU-hours."]}}